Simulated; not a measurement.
{"formula": "Ca2TiWO6", "space_group": "P2_1/c", "property": "infrared spectrum", "method": {"name": "r²SCAN+U (U = 1.4 eV on Ti and 3 eV on W), from the harmonic vibrations at Γ and the Born charges, with those charges from Berry phases, and with the electronic permittivity in HSE06", "program": "dft", "known_error": "In our tests of r²SCAN on 200 measured infrared and Raman lines of 41 crystals, half of the frequencies were within 1.6% and nine in ten within 7%, soft ones worst, but no intensity was compared with a measurement; none of those tests was on a magnet."}, "notes": ["In our tests HSE06's electronic permittivity was 5% below the measured one in MnO, and 7 to 25% below PBEsol+U's in four oxides.", "By symmetry, the optical modes are 12Ag + 12Bg, seen in Raman spectra alone; and 17Au + 16Bu, seen in infrared spectra alone.", "Only a few kinds of bond are examined in naming a mode's motion, so it may also stretch others.", "The magnetic order has less symmetry than the atoms, and the modes are averaged over its domains, so any splitting that it causes is left out.", "The lines are at their harmonic, transverse frequencies. Stability away from Γ wasn't calculated. Intensities are areas, averaged over directions and for a mole of the formula as it's written. A relative one has the largest as 100, and is null where symmetry forbids the line. Brackets give the direction of the field that is absorbed. Only the main shares of the kinetic energy are given.", "The values leave out spin–orbit coupling.", "The remaining notes are on the crystal's structure and ground state.", "The gap in r²SCAN+U may be too narrow, but a U on Mo or W can also open a gap in a crystal that is really a metal.", "The magnetic orders were compared without spin–orbit coupling, which is strong on W, and can change which is lowest.", "r²SCAN+U can choose the wrong magnetic order, or give one to a crystal that really has none."], "caution": "Some of these results are doubtful; see the notes after them.", "structure": {"cell": {"a": 5.43, "b": 5.567, "c": 9.44, "beta": 125.44}, "sites": [["Ca", "4e", 0.2626, 0.0487, 0.7488], ["Ti", "2a", 0, 0, 0], ["W", "2d", 0.5, 0, 0.5], ["O", "4e", 0.1596, 0.0254, 0.2478], ["O", "4e", 0.2444, 0.7165, 0.0481], ["O", "4e", 0.3397, 0.2068, 0.0458]], "relaxed_in": "r²SCAN+U (U = 1.4 eV on Ti and 3 eV on W)", "starting_structure": "a calculated one from the Materials Project"}, "values": {"infrared_active_lines": 33, "strongest_line_cm-1": 252, "its_intensity_km_per_mol": 1714, "total_intensity_km_per_mol": 15320, "highest_polar_longitudinal_frequency_cm-1": 689, "lines": [{"frequency_cm-1": 100, "symmetry": "Au (∥ b)", "relative_intensity": 0, "raman_active": false, "kinetic_energy": "W 59%, O 19%"}, {"frequency_cm-1": 115, "symmetry": "Bu (⊥ b)", "relative_intensity": 4, "raman_active": false, "kinetic_energy": "W 74%"}, {"frequency_cm-1": 138, "symmetry": "Au (∥ b)", "relative_intensity": 0, "raman_active": false, "kinetic_energy": "W 75%"}, {"frequency_cm-1": 153, "symmetry": "Au (∥ b)", "relative_intensity": 0, "raman_active": false, "kinetic_energy": "Ca 63%, W 17%, Ti 15%"}, {"frequency_cm-1": 155, "symmetry": "Ag", "relative_intensity": null, "raman_active": true, "kinetic_energy": "O 72%, Ca 28%"}, {"frequency_cm-1": 156, "symmetry": "Bu (⊥ b)", "relative_intensity": 1, "raman_active": false, "kinetic_energy": "Ca 59%, Ti 29%"}, {"frequency_cm-1": 163, "symmetry": "Au (∥ b)", "relative_intensity": 12, "raman_active": false, "kinetic_energy": "Ca 66%, Ti 19%"}, {"frequency_cm-1": 164, "symmetry": "Bg", "relative_intensity": null, "raman_active": true, "kinetic_energy": "Ca 64%, O 36%"}, {"frequency_cm-1": 170, "symmetry": "Ag", "relative_intensity": null, "raman_active": true, "kinetic_energy": "Ca 86%"}, {"frequency_cm-1": 178, "symmetry": "Bu (⊥ b)", "relative_intensity": 23, "raman_active": false, "kinetic_energy": "Ca 69%, O 17%"}, {"frequency_cm-1": 191, "symmetry": "Ag", "relative_intensity": null, "raman_active": true, "kinetic_energy": "Ca 90%"}, {"frequency_cm-1": 194, "symmetry": "Bg", "relative_intensity": null, "raman_active": true, "kinetic_energy": "O 72%, Ca 28%"}, {"frequency_cm-1": 199, "symmetry": "Bu (⊥ b)", "relative_intensity": 25, "raman_active": false, "kinetic_energy": "Ca 64%, W 19%"}, {"frequency_cm-1": 209, "symmetry": "Bg", "relative_intensity": null, "raman_active": true, "kinetic_energy": "O 83%, Ca 17%"}, {"frequency_cm-1": 210, "symmetry": "Au (∥ b)", "relative_intensity": 3, "raman_active": false, "kinetic_energy": "Ca 67%, W 26%"}, {"frequency_cm-1": 230, "symmetry": "Bg", "relative_intensity": null, "raman_active": true, "kinetic_energy": "Ca 73%, O 27%"}, {"frequency_cm-1": 231, "symmetry": "Bg", "relative_intensity": null, "raman_active": true, "kinetic_energy": "Ca 88%"}, {"frequency_cm-1": 238, "symmetry": "Au (∥ b)", "relative_intensity": 45, "raman_active": false, "kinetic_energy": "O 52%, Ti 32%"}, {"frequency_cm-1": 251, "symmetry": "Ag", "relative_intensity": null, "raman_active": true, "kinetic_energy": "Ca 75%, O 25%"}, {"frequency_cm-1": 252, "symmetry": "Bu (⊥ b)", "relative_intensity": 100, "raman_active": false, "kinetic_energy": "O 55%, W 23%"}, {"frequency_cm-1": 259, "symmetry": "Au (∥ b)", "relative_intensity": 2, "raman_active": false, "kinetic_energy": "O 89%"}, {"frequency_cm-1": 264, "symmetry": "Au (∥ b)", "relative_intensity": 38, "raman_active": false, "kinetic_energy": "O 73%"}, {"frequency_cm-1": 265, "symmetry": "Bu (⊥ b)", "relative_intensity": 58, "raman_active": false, "kinetic_energy": "O 67%, W 21%"}, {"frequency_cm-1": 281, "symmetry": "Ag", "relative_intensity": null, "raman_active": true, "kinetic_energy": "O 93%"}, {"frequency_cm-1": 294, "symmetry": "Bu (⊥ b)", "relative_intensity": 3, "raman_active": false, "kinetic_energy": "O 63%, Ti 17%"}, {"frequency_cm-1": 308, "symmetry": "Ag", "relative_intensity": null, "raman_active": true, "kinetic_energy": "O 90%"}, {"frequency_cm-1": 309, "symmetry": "Au (∥ b)", "relative_intensity": 0, "raman_active": false, "kinetic_energy": "O 45%, Ti 32%"}, {"frequency_cm-1": 309, "symmetry": "Bu (⊥ b)", "relative_intensity": 37, "raman_active": false, "kinetic_energy": "Ti 45%, O 41%"}, {"frequency_cm-1": 318, "symmetry": "Bu (⊥ b)", "relative_intensity": 46, "raman_active": false, "kinetic_energy": "Ti 45%, O 39%"}, {"frequency_cm-1": 328, "symmetry": "Au (∥ b)", "relative_intensity": 16, "raman_active": false, "kinetic_energy": "O 71%"}, {"frequency_cm-1": 340, "symmetry": "Au (∥ b)", "relative_intensity": 42, "raman_active": false, "kinetic_energy": "Ti 45%, O 41%"}, {"frequency_cm-1": 341, "symmetry": "Bg", "relative_intensity": null, "raman_active": true, "kinetic_energy": "O 79%, Ca 21%"}, {"frequency_cm-1": 347, "symmetry": "Ag", "relative_intensity": null, "raman_active": true, "kinetic_energy": "O 95%"}, {"frequency_cm-1": 351, "symmetry": "Bu (⊥ b)", "relative_intensity": 61, "raman_active": false, "kinetic_energy": "O 50%, Ti 41%"}, {"frequency_cm-1": 358, "symmetry": "Bg", "relative_intensity": null, "raman_active": true, "kinetic_energy": "O 95%"}, {"frequency_cm-1": 366, "symmetry": "Au (∥ b)", "relative_intensity": 55, "raman_active": false, "kinetic_energy": "O 51%, Ti 39%"}, {"frequency_cm-1": 373, "symmetry": "Bu (⊥ b)", "relative_intensity": 30, "raman_active": false, "kinetic_energy": "O 81%"}, {"frequency_cm-1": 375, "symmetry": "Bu (⊥ b)", "relative_intensity": 34, "raman_active": false, "kinetic_energy": "O 68%, Ti 23%"}, {"frequency_cm-1": 410, "symmetry": "Ag", "relative_intensity": null, "raman_active": true, "kinetic_energy": "O 100%"}, {"frequency_cm-1": 418, "symmetry": "Au (∥ b)", "relative_intensity": 0, "raman_active": false, "kinetic_energy": "O 60%, Ti 28%"}, {"frequency_cm-1": 420, "symmetry": "Bg", "relative_intensity": null, "raman_active": true, "kinetic_energy": "O 99%"}, {"frequency_cm-1": 435, "symmetry": "Ag", "relative_intensity": null, "raman_active": true, "kinetic_energy": "O 100%"}, {"frequency_cm-1": 437, "symmetry": "Bu (⊥ b)", "relative_intensity": 6, "raman_active": false, "kinetic_energy": "O 48%, Ti 37%"}, {"frequency_cm-1": 452, "symmetry": "Bg", "relative_intensity": null, "raman_active": true, "kinetic_energy": "O 99%"}, {"frequency_cm-1": 471, "symmetry": "Au (∥ b)", "relative_intensity": 0, "raman_active": false, "kinetic_energy": "O 81%, Ti 17%", "motion": "stretches Ti–O"}, {"frequency_cm-1": 513, "symmetry": "Bu (⊥ b)", "relative_intensity": 8, "raman_active": false, "kinetic_energy": "O 95%", "motion": "stretches W–O and Ti–O"}, {"frequency_cm-1": 523, "symmetry": "Au (∥ b)", "relative_intensity": 24, "raman_active": false, "kinetic_energy": "O 96%", "motion": "stretches W–O and Ti–O"}, {"frequency_cm-1": 538, "symmetry": "Au (∥ b)", "relative_intensity": 55, "raman_active": false, "kinetic_energy": "O 86%", "motion": "stretches W–O"}, {"frequency_cm-1": 543, "symmetry": "Au (∥ b)", "relative_intensity": 18, "raman_active": false, "kinetic_energy": "O 92%", "motion": "stretches W–O"}, {"frequency_cm-1": 544, "symmetry": "Bu (⊥ b)", "relative_intensity": 63, "raman_active": false, "kinetic_energy": "O 98%", "motion": "stretches W–O"}, {"frequency_cm-1": 553, "symmetry": "Bu (⊥ b)", "relative_intensity": 83, "raman_active": false, "kinetic_energy": "O 97%", "motion": "stretches W–O and Ti–O"}, {"frequency_cm-1": 581, "symmetry": "Ag", "relative_intensity": null, "raman_active": true, "kinetic_energy": "O 100%", "motion": "stretches W–O and Ti–O"}, {"frequency_cm-1": 599, "symmetry": "Bg", "relative_intensity": null, "raman_active": true, "kinetic_energy": "O 100%", "motion": "stretches W–O and Ti–O"}, {"frequency_cm-1": 622, "symmetry": "Ag", "relative_intensity": null, "raman_active": true, "kinetic_energy": "O 100%", "motion": "stretches W–O and Ti–O"}, {"frequency_cm-1": 716, "symmetry": "Bg", "relative_intensity": null, "raman_active": true, "kinetic_energy": "O 100%", "motion": "stretches W–O and Ti–O"}, {"frequency_cm-1": 734, "symmetry": "Bg", "relative_intensity": null, "raman_active": true, "kinetic_energy": "O 99%", "motion": "stretches W–O and Ti–O"}, {"frequency_cm-1": 755, "symmetry": "Ag", "relative_intensity": null, "raman_active": true, "kinetic_energy": "O 100%", "motion": "stretches W–O and Ti–O"}]}, "ground_state": {"method": "r²SCAN+U", "program": "dft", "energy_above_hull_meV_per_atom": 51, "magnetic_order": "antiferromagnetic"}, "notes_on_the_results": {"notes": ["The second strongest line, at 553 cm⁻¹, is 83% as strong as the strongest, so a small error could make them change places.", "The Born charges, as means over directions and each element's atoms, are 2.50 for Ca, 6.91 for Ti, 4.76 for W and −2.78 for O. A line's dipole needn't follow from the mean Born charges, since their principal values run from 3.42 to 5.56 for W and from −4.99 to −1.57 for O.", "The remaining notes are on the crystal's structure and ground state.", "The lowest calculated mixture of competing phases rests on the fitted energy of W, with which that metal's compounds are usually off by 0.1 eV for each of its atoms, and seldom by over 0.3. Alloys and other metal-rich compounds of W are left out in r²SCAN+U, and one of them might lower the mixture."]}, "run_times": {"this_property": ["r²SCAN+U finite-difference Γ-point phonons with their ground state (40 atoms, 48 k-points, spin-polarised): 2.2 h on 16 vCPUs (Intel Xeon).", "r²SCAN+U single point with Berry-phase polarisation, 61 runs (40 atoms, 5×5×5 k-mesh, spin-polarised): 50 s to 9.8 min each on 16 vCPUs, summing to 5.5 h.", "HSE06 single point (40 atoms, 16 k-points, spin-polarised): 23 min on 16 vCPUs (Intel Xeon).", "HSE06 DFPT permittivity and Born charges with their ground state (40 atoms, 16 k-points, further k-points of its own for the field's response, spin-polarised): 69 min on 32 vCPUs (Intel Xeon).", "Together these used 167 vCPU-hours."]}}